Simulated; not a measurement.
{"formula": "K4U3TiS8", "space_group": "R-3m", "property": "Bader charges", "method": {"name": "r²SCAN+rVV10, with Bader's analysis of the density", "program": "our DFT code", "known_error": "In our tests on over 100 crystals, our DFT code's and VASP's mean charges of an element differed by 0.01 e in the median, and by about 0.3 e at most, in perchlorates, where our DFT code's match a calculation with all the electrons."}, "notes": ["A Bader charge is not an oxidation state: in a salt it's usually smaller, and in an alloy it also counts how the atoms share the space.", "Our own script averages the atoms' charges, and gives any maximum of the density on a bond between two like atoms of a non-metal or metalloid to those atoms.", "Electrons between the atoms, as in an electride, count as an atom's unless the density has a maximum there.", "The values leave out spin–orbit coupling.", "The remaining notes are on the crystal's structure and ground state.", "A partly filled 5f shell has several states in r²SCAN, and a calculation can end in one that is up to 0.1 eV per atom above the lowest, with another gap and another ranking of the magnetic orders.", "The ground state's moments on uranium are the spins alone, without the orbital moments that spin–orbit coupling brings. The real moments on uranium, and their order, may be quite different, or they may vanish.", "r²SCAN puts the filled 5f levels of uranium too high and the empty ones too low, which can close a gap.", "Without a U, r²SCAN+rVV10 can turn an insulating sulfide or selenide with moments into a metal, as r²SCAN did GaV₄S₈ in our tests, though most such metals had no gap in HSE06 either.", "r²SCAN+rVV10 can give a metal moments that are too large, or that the real one lacks, and can choose the wrong order."], "caution": "The crystal's structure or ground state is in some doubt; see the notes after the results.", "values": {"mean_charges_e": {"K": 0.8, "U": 1.95, "Ti": 1.55, "S": -1.32}, "mean_basin_volumes_Å3": {"K": 20.6, "U": 20.8, "Ti": 12.1, "S": 30.9}}, "structure": {"cell": {"a": 8.011, "c": 21.816}, "sites": [["K", "3a", 0, 0, 0], ["K", "9e", 0.5, 0, 0], ["U", "9d", 0.5, 0, 0.5], ["Ti", "3b", 0, 0, 0.5], ["S", "6c", 0, 0, 0.2369], ["S", "18h", 0.1605, 0.8395, 0.567]], "relaxed_in": "r²SCAN+rVV10", "starting_structure": "a calculated one from the Alexandria database"}, "ground_state": {"method": "r²SCAN+rVV10", "program": "our DFT code", "energy_above_hull_meV_per_atom": 25, "magnetic_order": "antiferromagnetic", "kind_of_order_is_decided_in_this_method": false}, "notes_on_the_results": {"notes": ["The remaining notes are on the crystal's structure and ground state.", "The magnetic order is undecided, since the lowest states are too close to rank with confidence.", "The Ti ions lie on a symmetry axis and, by a rough count from the net moment, may have their d level partly filled, and no run started from a Jahn–Teller distortion that alternates from ion to ion. So r²SCAN+rVV10 could have missed a gap that needs such a distortion, or an order of the orbitals or charges.", "Spin–orbit coupling takes the ground state's density of states at the Fermi level from 0.20 to 0.02 per eV per atom."]}, "run_times": {"this_property": ["Our DFT code, r²SCAN+rVV10 single point with Bader charges (32 atoms, 392 k-points, spin-polarised): 9.5 min on 16 vCPUs (Intel Xeon)."]}}